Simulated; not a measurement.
{"molecule": "AuMe3", "what": "How trimethylgold ionises, takes up an electron and breaks into ions, in the gas", "formula": "C3H9Au", "ligands": {"Me": "methyl"}, "about": "Each species is calculated as one molecule in vacuum, in its lowest form found. Molecules are chosen to fill series, and some have never been made.", "series": ["The ions of MMe3, in the gas", "The ions of AuX3, in the gas", "The ions of AuMeₙ, in the gas", "Ions by the loss of Me from MMe3, in the gas", "Ions by the loss of X from AuX3, in the gas", "Ions by the loss of Me from AuMeₙ, in the gas"], "method": {"program": "PySCF 2.15.1, with density fitting. Our own code converges most of its orbitals, by direct minimisation, moves the atoms, and does some of its sums in a faster order.", "structures": "Relaxed in ωB97X-D3(BJ) and def2-TZVP (def2-SVP on C and H past 12 atoms), with core potentials beyond Kr, and with diffuse s and p functions for an anion. Differences of its forces gave the harmonic vibrations. Hirshfeld's charges and spins rest on spherical, spin-restricted Hartree–Fock atoms in their ground configurations, with fractional fillings.", "search": "A neutral's shapes, conformers and spins were searched with the learned potential OrbMol-v2, and then with DFT. Each ion was relaxed in its likely spins, first in def2-SVP, from the neutral's structure, from forms that the potential proposed and, with up to 8 atoms, from stretched and bent ones. It's the lowest form that any start reached, even if its bonds changed. Other isomers weren't searched for, and may lie lower.", "energies": "Differences of single points on those structures, with all electrons and scalar relativity (X2C), in x2c-TZVPPall with diffuse s, p and d functions (on H, x2c-TZVPall with a diffuse s). Each electronic state is the lowest found in ωB97X-D3(BJ), and the other methods start from it. Open shells are unrestricted, and so is a singlet where that was found to lower it. The main method is ωB97M-V, whose VV10 term is added after convergence, and B2GP-PLYP is a double hybrid. Each species has the spin that is lowest in ωB97M-V, unless all three other functionals put another lower. PBE0, and r²SCAN more so, tend to spread a hole or an extra electron too widely, which makes such ions too stable. An anion counts only if it holds its electron, in ωB97M-V and at its own structure, since the energy of one that doesn't depends on the basis.", "CCSD(T)": "On BHandHLYP's determinant of the same state, in x2c-QZVPPall with diffuse s to f functions (on H, x2c-TZVPPall with diffuse s and p). The empty orbitals are cut to the natural ones with fillings over about 10⁻⁴, and MP2 adds the rest. The valence is correlated, with the outer core of groups 1 to 12 and the filled d shell of groups 13 and 14. It isn't extrapolated to a complete basis.", "shared_terms": "Every method's value includes the same spin–orbit shift, from two-component X2C with Boettger's screening, in a split-valence basis, with 30% exact and 70% non-collinear Slater exchange, whose spin part is scaled where a transition metal's spin would otherwise change. In tests that scaling itself lowered a state by up to 0.14 eV (2% of an ionisation energy), and which states had it isn't recorded. The shift can also miss much of a degenerate level's lowering, which matters most in small radicals of heavy metals. Adiabatic values and thresholds are for 0 K, with the same unscaled zero-point energies. Vertical ones have none. An affinity is positive where the anion lies below the neutral.", "neutrals_whose_search_was_refined_in_PBE0-D3(BJ)_in_dft": ["AuMe3", "CH3"]}, "checks_against_measurements": ["On 24 measured vertical ionisation energies of transition metals' compounds (d⁰ and d¹⁰ halides and oxides, metallocenes and two carbonyls), ωB97M-V is off by a mean of 0.22 eV (2.3%), which passes the limit of 5% that was set beforehand, as do its trends. It had no case like this one, so this counts as unchecked.", "On 23 measured adiabatic ionisation energies of transition metals' compounds (small oxides, carbonyls, Cp compounds and three monofluorides), ωB97M-V is off by a mean of 0.22 eV (2.9%), which passes the limit of 5% that was set beforehand, as do its trends. It had no case like this one, so this counts as unchecked.", "On 36 measured adiabatic electron affinities of transition metals' compounds (mostly oxides and carbonyls, with only two halides), ωB97M-V is off by a mean of 0.20 eV (9.8%), which passes the limit of 12% that was set beforehand, as do its trends. It had no case like this one, so this counts as unchecked.", "On 14 measured vertical detachment energies (two thirds of them of metal halides' closed-shell anions), ωB97M-V is off by a mean of 0.13 eV (2.7%), but that is too few to judge. It gave no value for 1 more. Its mean signed error is -2.0%, and its largest is 0.22 eV. Its differences between related molecules are 17% off, and 5 of the 5 that are clearly not zero have the right sign. The other methods' mean errors are PBE0-D3(BJ) 11.1% on 14, r²SCAN-D4 15.0% on 14, B2GP-PLYP-D3(BJ) 5.4% on 14, CCSD(T) 1.2% on 14.", "On 16 measured thresholds of dissociative ionisation (of halomethanes, three hydrides and three carbonyls), ωB97M-V is off by a mean of 0.25 eV (2.1%), which passes the limit of 3% that was set beforehand, as do its trends. It had no case like this one, so this counts as unchecked.", "Vertical affinities and the other thresholds have no check of their own."], "check_of_the_search": "120 of these molecules, of up to 25 atoms, were drawn at random and calculated again from other starts, with twice the search. Of 63 main-group ones, 59 kept their ionisation energies and adiabatic affinity within 0.05 eV (about 0.5% of an ionisation energy), and in 1 a value changed by over 0.2 eV or only one search found the ion. Of 57 with a transition metal, 54 kept their ionisation energies and adiabatic affinity within 0.05 eV (about 0.5% of an ionisation energy), and in none a value changed by over 0.2 eV or only one search found the ion.", "check_in_a_second_code": "Psi4 1.11 repeated ωB97M-V's single points for 56 small molecules drawn at random, from its own first guess and with no search for the electronic state. Of 99 adiabatic ionisation energies and affinities, 88 agree within 0.02 eV (about 0.2% of an ionisation energy, or 1% of an affinity), and 9 differ by over 0.1 eV. In 8 of those Psi4's total energies are the higher, as they would be if it stopped in a higher state. The median difference is 0.3 meV. ", "ionisation": {"vertical_ionisation_energy": {"eV": {"ωB97M-V": 8.63, "PBE0-D3(BJ)": 8.44, "r²SCAN-D4": 8.35, "B2GP-PLYP-D3(BJ)": 8.5, "CCSD(T)": 8.58}, "agreement": "They agree on its sign, and span 0.28 eV (3% of ωB97M-V's).", "of_which_eV": {"spin–orbit": 0.04}}, "adiabatic_ionisation_energy": {"eV": {"ωB97M-V": 8.17, "PBE0-D3(BJ)": 8.0, "r²SCAN-D4": 7.88, "B2GP-PLYP-D3(BJ)": 8.07, "CCSD(T)": 8.14}, "agreement": "They agree on its sign, and span 0.29 eV (4% of ωB97M-V's).", "of_which_eV": {"zero-point": -0.04, "spin–orbit": 0.03}}, "the_ion's_relaxation_from_the_neutral's_structure_in_ωB97M-V_eV": -0.41, "the_orbital_that_is_emptied_in_ωB97M-V": {"percent_on": {"C 2p": 86, "C 2s": 7}, "rms_radius_Å": 2.2, "without_that_electron_it_is_a": "doublet"}}, "attachment": {"vertical_electron_affinity": {"eV": {"ωB97M-V": 0.91, "PBE0-D3(BJ)": 0.88, "r²SCAN-D4": 0.91, "B2GP-PLYP-D3(BJ)": 0.86, "CCSD(T)": 0.91}, "agreement": "They agree on its sign, and span 0.05 eV (5% of ωB97M-V's).", "of_which_eV": {"spin–orbit": -0.01}}, "adiabatic_electron_affinity": {"eV": {"ωB97M-V": 1.26, "PBE0-D3(BJ)": 1.19, "r²SCAN-D4": 1.23, "B2GP-PLYP-D3(BJ)": 1.19, "CCSD(T)": 1.24}, "agreement": "They agree on its sign, and span 0.07 eV (6% of ωB97M-V's).", "of_which_eV": {"zero-point": 0.12, "spin–orbit": -0.02}}, "anion's_vertical_detachment_energy": {"eV": {"ωB97M-V": 1.59, "PBE0-D3(BJ)": 1.52, "r²SCAN-D4": 1.54, "B2GP-PLYP-D3(BJ)": 1.49, "CCSD(T)": 1.54}, "agreement": "They agree on its sign, and span 0.10 eV (6% of ωB97M-V's).", "of_which_eV": {"spin–orbit": -0.02}}, "the_ion's_relaxation_from_the_neutral's_structure_in_ωB97M-V_eV": -0.25, "the_extra_electron's_orbital_in_the_relaxed_anion_in_ωB97M-V": {"percent_on": {"C 2p": 50, "Au 5d": 19, "Au 6s": 16, "C 2s": 7, "beyond the free atoms' filled and partly filled shells": 7}, "rms_radius_Å": 2.1, "without_that_electron_it_is_a": "singlet"}}, "breaking": {"a_threshold_is": "The least energy that an electron has to bring, for two parts at rest in their lowest forms. An ion can appear later than that, since no barrier or rate of breaking is calculated, and attachment happens only at the molecule's resonances, which aren't calculated either. A negative threshold means that the step gives out energy. To break a bond into neutrals or an ion pair, an electron usually has to excite the molecule first, which can take several eV more than the energy given. Only the breaks that are listed were calculated, and another, such as one within a ligand or the loss of H2 or HX, may need less.", "breaks": [{"parts": [{"species": "AuMe2", "name": "dimethylgold", "spins": {"AuMe2": "doublet", "AuMe2⁺": "singlet", "AuMe2⁻": "singlet"}, "in_ωB97M-V_eV": {"adiabatic ionisation energy": 7.4, "adiabatic electron affinity": 2.72}}, {"species": "CH3", "name": "methyl radical", "spins": {"CH3": "doublet", "CH3⁺": "singlet", "CH3⁻": "singlet"}, "in_ωB97M-V_eV": {"adiabatic ionisation energy": 9.74, "adiabatic electron affinity": 0.05}}], "thresholds": [{"bond dissociation energy at 0 K": "AuMe3 → AuMe2 + CH3", "eV": {"ωB97M-V": 1.75, "PBE0-D3(BJ)": 1.69, "r²SCAN-D4": 1.56, "B2GP-PLYP-D3(BJ)": 1.7, "CCSD(T)": 1.78}, "agreement": "They agree on its sign, and span 0.22 eV (13% of ωB97M-V's).", "of_which_eV": {"zero-point": -0.22, "spin–orbit": 0.05}}, {"dissociative ionisation": "e⁻ + AuMe3 → AuMe2⁺ + CH3 + 2 e⁻", "eV": {"ωB97M-V": 9.14, "PBE0-D3(BJ)": 9.09, "r²SCAN-D4": 9.01, "B2GP-PLYP-D3(BJ)": 9.03, "CCSD(T)": 9.12}, "agreement": "They agree on its sign, and span 0.13 eV (1% of ωB97M-V's).", "of_which_eV": {"zero-point": -0.14, "spin–orbit": 0.04}, "dissociation_energy_of_AuMe3⁺_into_these_in_ωB97M-V_eV": 0.97}, {"dissociative ionisation": "e⁻ + AuMe3 → AuMe2 + CH3⁺ + 2 e⁻", "eV": {"ωB97M-V": 11.48, "PBE0-D3(BJ)": 11.68, "r²SCAN-D4": 11.72, "B2GP-PLYP-D3(BJ)": 11.48, "CCSD(T)": 11.59}, "agreement": "They agree on its sign, and span 0.24 eV (2% of ωB97M-V's).", "of_which_eV": {"zero-point": -0.17, "spin–orbit": 0.05}, "dissociation_energy_of_AuMe3⁺_into_these_in_ωB97M-V_eV": 3.31}, {"dissociative attachment": "e⁻ + AuMe3 → AuMe2⁻ + CH3", "eV": {"ωB97M-V": -0.97, "PBE0-D3(BJ)": -0.87, "r²SCAN-D4": -0.87, "B2GP-PLYP-D3(BJ)": -0.95, "CCSD(T)": -1.01}, "agreement": "They agree on its sign, and span 0.14 eV (14% of ωB97M-V's).", "of_which_eV": {"zero-point": -0.25, "spin–orbit": 0.07}, "dissociation_energy_of_AuMe3⁻_into_these_in_ωB97M-V_eV": 0.29}, {"dissociative attachment": "e⁻ + AuMe3 → AuMe2 + CH3⁻", "eV": {"ωB97M-V": 1.7, "PBE0-D3(BJ)": 1.76, "r²SCAN-D4": 1.69, "B2GP-PLYP-D3(BJ)": 1.75, "CCSD(T)": 1.73}, "agreement": "They agree on its sign, and span 0.07 eV (4% of ωB97M-V's).", "of_which_eV": {"zero-point": -0.25, "spin–orbit": 0.05}, "dissociation_energy_of_AuMe3⁻_into_these_in_ωB97M-V_eV": 2.96}, {"ion pair": "e⁻ + AuMe3 → AuMe2⁻ + CH3⁺ + e⁻", "eV": {"ωB97M-V": 8.76, "PBE0-D3(BJ)": 9.12, "r²SCAN-D4": 9.28, "B2GP-PLYP-D3(BJ)": 8.83, "CCSD(T)": 8.8}, "agreement": "They agree on its sign, and span 0.52 eV (6% of ωB97M-V's).", "of_which_eV": {"zero-point": -0.21, "spin–orbit": 0.07}}]}], "notes": ["In ωB97M-V the lowest dissociative ionisation here is e⁻ + AuMe3 → AuMe2⁺ + CH3 + 2 e⁻, at 9.14 eV. It's the lowest in the other methods too.", "In ωB97M-V the lowest dissociative attachment here is e⁻ + AuMe3 → AuMe2⁻ + CH3, at -0.97 eV. It's the lowest in the other methods too."]}, "structures": [{"species": "AuMe3", "spin": "singlet", "in_ωB97X-D3(BJ)": {"parts": [{"part": "Au", "count": 1, "Hirshfeld_charge_e": 0.48}, {"part": "Me", "count": 2, "distances_Å": {"Au–C": 2.087}, "Hirshfeld_charge_e": -0.26}, {"part": "Me", "count": 1, "distances_Å": {"Au–C": 2.014}, "Hirshfeld_charge_e": 0.04}], "angles_degrees": {"C–Au–C": [90, 93, 177]}, "zero_point_energy_eV": 2.95, "atoms_Å": "Au 0.000 0.000 0.000; C -0.904 1.202 1.447; H -0.386 1.177 2.421; H -0.983 2.258 1.137; H -1.934 0.832 1.616; C 1.741 0.979 0.259; H 1.519 2.048 0.165; H 2.076 0.730 1.274; H 2.447 0.631 -0.504; C 0.797 -1.258 -1.458; H 1.652 -1.851 -1.089; H 1.131 -0.709 -2.355; H 0.019 -1.976 -1.784"}}, {"species": "AuMe3⁺", "spin": "doublet", "⟨S²⟩_in_ωB97M-V": 0.78, "starts_relaxed": {"by the learned potential": 19, "by DFT": 2}, "in_ωB97X-D3(BJ)": {"parts": [{"part": "Au", "count": 1, "Hirshfeld_charge_e": 0.58, "Hirshfeld_spin": 0.13}, {"part": "Me", "count": 2, "distances_Å": {"Au–C": 2.141}, "Hirshfeld_charge_e": 0.14, "Hirshfeld_spin": 0.45}, {"part": "Me", "count": 1, "distances_Å": {"Au–C": 2.034}, "Hirshfeld_charge_e": 0.15, "Hirshfeld_spin": -0.04}], "angles_degrees": {"C–Au–C": [93, 162]}, "zero_point_energy_eV": 2.907, "atoms_Å": "Au 0.000 0.000 0.000; C -1.077 1.272 1.345; H -0.562 1.103 2.301; H -1.019 2.299 0.968; H -2.085 0.834 1.286; C 1.575 1.282 -0.121; H 1.304 2.021 -0.886; H 1.691 1.724 0.876; H 2.438 0.668 -0.408; C 0.584 -1.089 -1.761; H 1.410 -1.710 -1.385; H 0.867 -0.364 -2.533; H -0.341 -1.641 -1.983"}}, {"species": "AuMe3⁻", "spin": "doublet", "⟨S²⟩_in_ωB97M-V": 0.76, "starts_relaxed": {"by the learned potential": 15, "by DFT": 2}, "in_ωB97X-D3(BJ)": {"parts": [{"part": "Au", "count": 1, "Hirshfeld_charge_e": 0.14, "Hirshfeld_spin": 0.47}, {"part": "Me", "count": 2, "distances_Å": {"Au–C": 2.116}, "Hirshfeld_charge_e": -0.42, "Hirshfeld_spin": 0.06}, {"part": "Me", "count": 1, "distances_Å": {"Au–C": 2.236}, "Hirshfeld_charge_e": -0.29, "Hirshfeld_spin": 0.42}], "angles_degrees": {"C–Au–C": [92, 93, 175]}, "zero_point_energy_eV": 2.832, "atoms_Å": "Au 0.000 0.000 0.000; C -0.953 1.203 1.456; H -0.373 1.221 2.401; H -1.028 2.255 1.112; H -1.980 0.874 1.712; C 1.931 1.101 0.242; H 1.705 2.179 0.264; H 2.352 0.773 1.207; H 2.604 0.844 -0.592; C 0.785 -1.294 -1.476; H 1.689 -1.817 -1.102; H 1.098 -0.722 -2.373; H 0.077 -2.074 -1.820"}}], "run_times": ["ωB97X-D3(BJ) relaxations of a neutral species, with its vibrations, and its single points in four functionals and with spin–orbit coupling, and its ions at that structure, its Hartree–Fock orbitals and its dipole in small fields, in PySCF (13 atoms): 431 s on 8 vCPUs (AMD EPYC).", "CCSD(T) in a quadruple-zeta basis, in PySCF, 12 runs (9 to 13 atoms): 99 to 1,819 s each on 16 vCPUs (AMD EPYC).", "search over the ions' shapes, conformers and spins, with the learned potential OrbMol-v2, 3 runs (4 to 13 atoms): 20 to 53 s each on 4 vCPUs (AMD EPYC, Intel Xeon).", "ωB97X-D3(BJ) relaxations of a cation, with its vibrations, and its single points in four functionals and with spin–orbit coupling, in PySCF (13 atoms): 472 s on 8 vCPUs (AMD EPYC).", "ωB97X-D3(BJ) relaxations of an anion, with its vibrations, and its single points in four functionals and with spin–orbit coupling, in PySCF (13 atoms): 806 s on 8 vCPUs (AMD EPYC).", "search over shapes, conformers and spins, with the learned potential OrbMol-v2 (9 atoms): 13 s on 4 vCPUs (AMD EPYC).", "ωB97X-D3(BJ) relaxations of a neutral species, with its vibrations, and its single points in four functionals and with spin–orbit coupling, and its ions at that structure, its Hartree–Fock orbitals and its dipole in small fields, in PySCF, 2 runs (4 to 9 atoms): 35 to 648 s each on 4 vCPUs (AMD EPYC).", "ωB97X-D3(BJ) relaxations of a cation, with its vibrations, and its single points in four functionals and with spin–orbit coupling, in PySCF, 2 runs (4 to 9 atoms): 17 to 258 s each on 4 vCPUs (AMD EPYC, Intel Xeon).", "ωB97X-D3(BJ) relaxations of an anion, with its vibrations, and its single points in four functionals and with spin–orbit coupling, in PySCF, 2 runs (4 to 9 atoms): 29 to 392 s each on 4 vCPUs (AMD EPYC, Intel Xeon).", "CCSD(T) in a quadruple-zeta basis, in PySCF, 3 runs (4 atoms): 9 to 14 s each on 4 vCPUs (AMD EPYC)."]}